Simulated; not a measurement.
{"formula": "RbLiWBr6", "space_group": "C2/c", "property": "effective masses", "method": {"name": "r²SCAN+U+rVV10 without spin–orbit coupling or phonons, as the bare bands' conductivity masses, averaged over each edge's carriers at 300 K", "program": "The DFT code and BoltzTraP2 26.3.1"}, "notes": ["A carrier's mass is the harmonic mean over directions.", "The distance to the next band is the least at one k-point, among the states within 0.1 eV of the edge.", "Spin–orbit coupling on its heavy atoms can change the masses markedly.", "The moments are held in their order, which a real crystal may have lost at 300 K. Another order, even of nearly the same energy, can halve or double a heavy mass.", "Values are capped at 50 mₑ. A heavier mass is only rough, and the interpolation's noise can make it far too light.", "These masses can depend strongly on the U, and with the same U two codes differed by a quarter in one of our tests. Real carriers in such a crystal may hop as small polarons, which are left out.", "Coordinates of k are in the reciprocal axes of the conventional cell.", "The remaining notes are on the crystal's structure and ground state.", "The crystal's structure is within 0.1 Å of space group P-31c.", "The magnetic orders were compared without spin–orbit coupling, which is strong on W, and can change which is lowest.", "r²SCAN+U+rVV10 can choose the wrong magnetic order, or give one to a crystal that really has none.", "With a U, an order of the d orbitals can distort a crystal far more than it really does."], "caution": "Some of these results are doubtful; see the notes after them.", "values": {"electron_mass_mₑ": 4.0, "electron_masses_by_direction_mₑ": {"along a": 2.0, "along b": 3.9, "along c": "over 50"}, "electron_density_of_states_mass_mₑ": 3.6, "effective_density_of_conduction_states_at_300_K_per_cm3": 1.7e+20, "conduction_bottom_at": "zone-boundary point k = (0, 1, 0.5)", "distance_to_the_next_conduction_band_of_its_spin_eV": 1.06, "hole_mass_mₑ": 9.8, "hole_masses_by_direction_mₑ": {"along b": 4.1, "along a": 16, "along c": "over 50"}, "hole_density_of_states_mass_mₑ": 10, "effective_density_of_valence_states_at_300_K_per_cm3": 8.1e+20, "valence_top_at": "zone-boundary point k = (0, 1, 0)", "distance_to_the_next_valence_band_of_its_spin_eV": 0.02}, "structure": {"cell": {"a": 6.803, "b": 11.783, "c": 14.963, "beta": 90.37}, "sites": [["Rb", "4a", 0, 0, 0], ["Li", "4e", 0, 0.3339, 0.25], ["W", "4e", 0, 0.6679, 0.25], ["Br", "8f", 0.129, 0.4925, 0.8503], ["Br", "8f", 0.1728, 0.1884, 0.8497], ["Br", "8f", 0.192, 0.1779, 0.3479]], "relaxed_in": "r²SCAN+U+rVV10 (U = 3 eV on W)", "starting_structure": "a calculated one from the Alexandria database"}, "ground_state": {"method": "r²SCAN+U+rVV10", "program": "dft", "energy_above_hull_meV_per_atom": 51, "magnetic_order": "antiferromagnetic", "kind_of_order_is_decided_in_this_method": false}, "notes_on_the_results": {"notes": ["The conduction band comes within 0.02 eV of its bottom at the zone-boundary point k = (0, 1, 0) too.", "Electrons, whose edge lies at the zone-boundary point k = (0, 1, 0.5): 2.04 mₑ along a, 3.85 along b and 14000 along c, with a harmonic mean of 4.00. Their band comes within 0.02 eV of that edge at the zone-boundary point k = (0, 1, 0), where the gap counts as direct. Their density-of-states mass, with all bands and valleys, is 3.56 mₑ. At the edge's own wavevector, the next band of its spin lies 1.09 eV higher. Among the states within 0.1 eV of the edge, that vertical distance falls to about 1.06 eV.", "Holes, whose edge lies at the zone-boundary point k = (0, 1, 0): 4.13 mₑ along b, 16.5 along a and 560 along c, with a harmonic mean of 9.84. Their density-of-states mass, with all bands and valleys, is 10.1 mₑ. At the edge's own wavevector, the next band of its spin lies 0.12 eV lower. Among the states within 0.1 eV of the edge, that vertical distance falls to about 0.02 eV.", "The remaining notes are on the crystal's structure and ground state.", "The crystal's relaxation began in space group P-31c with 18 atoms in the primitive cell, and didn't keep that symmetry.", "The magnetic order is undecided, since the lowest states are too close to rank with confidence.", "The gap depends on the order: in r²SCAN+U+rVV10 and on the same k-points, another state, with a net moment of 2.0 μB per formula unit, has a gap that is 0.05 eV narrower.", "The gap in r²SCAN+U+rVV10 may be too narrow, but a U on Mo or W can also open a gap in a crystal that is really a metal."], "on_the_method": {"known_error": "We have no test on magnets or on bands as narrow as its electrons' and holes', whose masses depend strongly on the functional and the U, and whose real carriers often hop as small polarons."}}, "run_times": {"this_property": ["r²SCAN+U+rVV10 single point with band energies, 5 runs (18 atoms, 75 k-points, spin-polarised): from 44 s (bands at 34 k-points) to 4.3 min (bands at 320 k-points) on 16 vCPUs (Intel Xeon), summing to 11 min.", "BoltzTraP2, band interpolation and Boltzmann transport (18 atoms, 6 bands, 210 irreducible k-points): 3 s on 4 vCPUs (AMD EPYC).", "Together these used 2.9 vCPU-hours."]}}